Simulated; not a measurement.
{"formula": "C3H7N9O", "space_group": "P2_1/c", "property": "orbital make-up of the electronic states", "method": {"name": "r²SCAN+rVV10, with Löwdin's projections of the states", "program": "our DFT code", "known_error": "In our tests on 61 crystals, our DFT code and VASP agreed within 0.05 eV on a centre and 1 point on a share nine times in ten, but another choice of orbitals often changes a share by 10 to 60% of itself, and typically moves a centre by 0.1 eV, or by 0.3 for an early metal's d and 0.7 for a metal's p."}, "notes": ["Our DFT code projects the states on free atoms' orbitals, made orthogonal by Löwdin's method, and our own script averages over energy, so counts and shares are approximate.", "A shell's centre is the mean energy of the middle 80% of its filled states, over all its element's atoms, and its marks are the means around their 10% and 90% points. Its count includes its share of the bonds, so a formally empty shell has one too.", "Energies are from the valence-band top, and states are counted down to −12 eV. A shell may have gaps between its marks, so its centre is a mean and needn't be a level. Weight in a distant band can pull a mark far out, and the centre too.", "The shares of the highest filled and the lowest empty state are means over any states that are degenerate with them. Those within 0.3 eV can differ, since a flatter band nearby can outweigh that state.", "The rest of the states lies in shells that aren't named, such as most elements' outer s, or in no orbital, as between the atoms.", "The remaining notes are on the crystal's structure and ground state.", "In a crystal of molecules, the gap in r²SCAN+rVV10 was typically 35 to 45% narrower than by G₀W₀ in our tests."], "caution": "Some of these results are doubtful; see the notes after them.", "structure": {"cell": {"a": 3.522, "b": 13.552, "c": 15.13, "beta": 89.61}, "sites": [["C", "4e", 0.0601, 0.1282, 0.2471], ["C", "4e", 0.213, 0.1673, 0.3273], ["C", "4e", 0.3829, 0.2217, 0.919], ["H", "4e", 0.171, 0.5177, 0.9159], ["H", "4e", 0.1859, 0.6308, 0.958], ["H", "4e", 0.3114, 0.6918, 0.819], ["H", "4e", 0.3197, 0.5724, 0.7818], ["H", "4e", 0.3074, 0.0738, 0.9191], ["H", "4e", 0.3417, 0.1108, 0.6424], ["H", "4e", 0.4474, 0.6263, 0.4882], ["O", "4e", 0.2139, 0.2325, 0.8386], ["N", "4e", 0.0665, 0.0327, 0.2245], ["N", "4e", 0.1086, 0.5903, 0.9034], ["N", "4e", 0.096, 0.5304, 0.3548], ["N", "4e", 0.1018, 0.6836, 0.3154], ["N", "4e", 0.1966, 0.6195, 0.3783], ["N", "4e", 0.3659, 0.1216, 0.3929], ["N", "4e", 0.3755, 0.6188, 0.8349], ["N", "4e", 0.4354, 0.1322, 0.9502], ["N", "4e", 0.4797, 0.1925, 0.4533]], "relaxed_in": "r²SCAN+rVV10", "starting_structure": "a measured one from the Crystallography Open Database"}, "values": {"filled_shells": {"C 2p": {"electrons_per_atom": 1.9, "centre_eV": -6.22, "lower_mark_eV": -10.7, "upper_mark_eV": -1.5}, "H 1s": {"electrons_per_atom": 0.5, "centre_eV": -7.71, "lower_mark_eV": -9.8, "upper_mark_eV": -4.8}, "O 2p": {"electrons_per_atom": 4.1, "centre_eV": -6.29, "lower_mark_eV": -10.3, "upper_mark_eV": -3.1}, "N 2p": {"electrons_per_atom": 3.5, "centre_eV": -4.96, "lower_mark_eV": -9.8, "upper_mark_eV": -1.4}}, "shares_within_0.3_eV_of_the_valence_band_top_percent": {"N 2p": 79, "C 2p": 18, "O 2p": 2, "the rest": 1}, "shares_within_0.3_eV_of_the_conduction_band_bottom_percent": {"N 2p": 58, "C 2p": 32, "O 2p": 6, "H 1s": 1, "the rest": 4}, "shares_of_the_highest_filled_state_percent": {"N 2p": 80, "C 2p": 17, "O 2p": 1, "the rest": 1}, "shares_of_the_lowest_empty_state_percent": {"N 2p": 58, "C 2p": 33, "O 2p": 5, "the rest": 4}}, "ground_state": {"method": "r²SCAN+rVV10", "program": "our DFT code", "energy_above_hull_meV_per_atom": 257, "magnetic_order": "none"}, "notes_on_the_results": {"notes": ["What a shell has below the lowest energy that is counted, as in the 2s bands of N, O and F, is left out, so its count can be short. That limit may run through a band here, so the marks and centres of C 2p and O 2p may depend on it.", "The remaining notes are on the crystal's structure and ground state.", "Its volume ends 9% smaller than in the measured structure from which it began. The calculation leaves out thermal and zero-point expansion."]}, "run_times": {"this_property": ["Our DFT code, r²SCAN+rVV10 single point with density of states (80 atoms, 63 k-points, 256-point k-mesh for the density of states): 4.9 min on 16 vCPUs (Intel Xeon)."]}}